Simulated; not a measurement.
{"formula": "Ba2GeO2S2", "space_group": "P2_1/m", "property": "relaxed structure and formation energy", "method": {"name": "r²SCAN", "program": "dft", "known_error": "On compounds other than oxides and halides in our tests, it missed measured formation enthalpies by 0.06 eV per atom and volumes by 1.6% on average. Its competing phases and elements may have used any of our builds. Put on one zero, their energies agreed within 0.13 meV per atom in nine of ten, but about one magnetic run in fifty ended in another state."}, "notes": ["A learned potential took the relaxation's first steps, and DFT finished it. No distortion of lower symmetry was looked for, except any that an order of spins or orbitals brings, so the crystal may be unstable against one.", "The hull is built from a list of measured and predicted phases of these elements, in the same method. Most of those were relaxed by a learned potential and then loosely by DFT, which in a few left the potential's cell as it was.", "A label such as Ba1 counts that element's sites, in the structure's order.", "Our list of phases has no other structure of this formula, so none was compared.", "The gap in r²SCAN is typically 20 to 30% too narrow, by our tests."], "structure": {"cell": {"a": 6.651, "b": 6.207, "c": 8.037, "beta": 107.91}, "sites": [["Ba", "2e", 0.1878, 0.25, 0.0347], ["Ba", "2e", 0.2089, 0.25, 0.5516], ["Ge", "2e", 0.7728, 0.25, 0.1984], ["O", "4f", 0.0546, 0.5249, 0.7537], ["S", "2e", 0.5955, 0.25, 0.3875], ["S", "2e", 0.6207, 0.25, 0.914]], "relaxed_in": "r²SCAN", "before_relaxation": {"source": "a calculated one from the Open Quantum Materials Database", "space_group": "P2_1/m", "cell": {"a": 6.677, "b": 6.217, "c": 8.084, "beta": 107.87}, "sites": [["Ba", "2e", 0.1909, 0.25, 0.0356], ["Ba", "2e", 0.2114, 0.25, 0.5517], ["Ge", "2e", 0.7727, 0.25, 0.1986], ["O", "4f", 0.0536, 0.5231, 0.7526], ["S", "2e", 0.5923, 0.25, 0.3863], ["S", "2e", 0.6209, 0.25, 0.9138]]}}, "values": {"formation_energy_eV_per_atom": -2.21, "energy_above_hull_meV_per_atom": 16, "cohesive_energy_eV_per_atom": 5.0, "band_gap_eV": 3.3, "gap_is_direct": false, "least_direct_gap_eV": 3.32, "density_g_per_cm3": 4.66, "volume_Å3_per_atom": 22.55, "magnetic_order": "none", "dimensions_of_bonding": 3, "is_polar": false, "nearest_neighbours_Å": {"Ge–O": 1.77, "Ge–S": 2.19, "Ba–O": 2.75}, "neighbours": {"Ba1": "4 O (2 at 2.75 and 2 at 3.02 Å), 5 S at 3.27 to 3.59 Å and 1 Ge at 3.40 Å", "Ba2": "4 O (2 at 2.76 and 2 at 2.90 Å) and 4 S (1 at 3.23, 1 at 3.33 and 2 at 3.34 Å) [1 more S at 3.88 Å]", "Ge": "2 O at 1.77 Å (104° apart) and 2 S at 2.19 and 2.20 Å [GeO₂S₂ tetrahedron, angles 104 to 123°]", "O": "1 Ge at 1.77 Å and 4 Ba at 2.75 to 3.02 Å", "S1": "1 Ge at 2.19 Å and 4 Ba (1 at 3.23, 1 at 3.27 and 2 at 3.34 Å)", "S2": "1 Ge at 2.20 Å and 5 Ba (1 at 3.31, 3 at 3.33 and 1 at 3.59 Å)"}, "shortest_distances_of_other_pairs_Å": {"Ba–Ge": 3.38, "Ba–Ba": 3.91}, "lowest_mixture_of_other_formulas": [{"formula": "BaGeO3", "space_group": "C2/c", "share_of_atoms": 0.476, "formation_energy_eV_per_atom": -2.502, "structure_is_from": "OQMD"}, {"formula": "Ba3GeS5", "space_group": "Pnma", "share_of_atoms": 0.429, "formation_energy_eV_per_atom": -1.875, "structure_is_from": "the Materials Project"}, {"formula": "BaS", "space_group": "Fm-3m", "share_of_atoms": 0.095, "formation_energy_eV_per_atom": -2.428, "structure_is_from": "the Materials Project"}], "energy_above_that_mixture_meV_per_atom": 16}, "notes_on_the_results": {"notes": ["Through its 4 O and 5 S, Ba1 shares faces with 4 Ba and 1 Ge, edges with 4 Ba and 3 Ge, and corners with 9 Ba. Through its 4 O and 4 S, Ba2 shares faces with 2 Ba, edges with 6 Ba and 3 Ge, and corners with 7 Ba and 2 Ge. Through its 2 O and 2 S, Ge shares a face with 1 Ba, edges with 6 Ba, and corners with 2 Ba.", "The formation energy is relative to bcc Ba, diamond Ge, O₂ molecules and orthorhombic S₈.", "No moments survive from a start with parallel spins.", "The band gap is indirect, from Γ to the zone-boundary point k = (0.5, 0, 0). The least direct gap lies at the zone-boundary point k = (0.5, 0, 0). Here k is in the reciprocal axes of the conventional cell."]}, "run_times": {"relaxation_and_ground_state": ["The learned potential PET-MAD, first guess at the structure, which DFT may not use (14 atoms): 10 s on 4 vCPUs (Intel Xeon).", "r²SCAN single point, 2 runs (14 atoms): 22 s (30 k-points, spin-polarised) and 22 s (120 k-points) on 4 vCPUs (AMD EPYC).", "r²SCAN relaxation (14 atoms, 30 k-points, 5 steps): 10 s on 16 vCPUs (AMD EPYC).", "r²SCAN single point with band energies (14 atoms, 30 k-points, bands at 76 k-points): 11 s on 16 vCPUs (AMD EPYC).", "r²SCAN single point with band energies, 2 runs (14 atoms, 30 k-points): 13 s (bands at 20 k-points) and 14 s (bands at 21 k-points) on 4 vCPUs (AMD EPYC).", "Together these used 11 vCPU-minutes."]}}